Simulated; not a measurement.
{"formula": "HgGa2Te3Se", "space_group": "P1", "property": "relaxed structure and formation energy", "method": {"name": "r²SCAN+rVV10", "program": "dft"}, "notes": ["A learned potential took the relaxation's first steps, and DFT finished it. No distortion of lower symmetry was looked for, except any that an order of spins or orbitals brings, so the crystal may be unstable against one.", "The values with spin–orbit coupling rest on a further run, with no atom moved. All the others leave it out.", "The hull is built from a list of measured and predicted phases of these elements, in the same method. Most of those were relaxed by a learned potential and then loosely by DFT, which in a few left the potential's cell as it was.", "A label such as Ga1 counts that element's sites, in the structure's order.", "Our list of phases has no other structure of this formula, so none was compared.", "Without spin–orbit coupling, a narrow gap in r²SCAN+rVV10 of a compound of Sb, Te, Hg or Tl can be too wide as well as too narrow.", "With spin–orbit coupling a gap in r²SCAN+rVV10 is usually too narrow, so it needn't be nearer the real one than the gap without."], "structure": {"cell": {"a": 6.045, "b": 6.084, "c": 7.135, "alpha": 114.88, "beta": 113.8, "gamma": 91.19}, "sites": [["Hg", "1a", 0, 0, 0], ["Ga", "1a", 0.5091, 0.5111, 0.9905], ["Ga", "1a", 0.7427, 0.2701, 0.508], ["Te", "1a", 0.1337, 0.1218, 0.7137], ["Te", "1a", 0.3888, 0.8627, 0.278], ["Te", "1a", 0.8916, 0.427, 0.2772], ["Se", "1a", 0.5984, 0.6091, 0.7282]], "relaxed_in": "r²SCAN+rVV10", "before_relaxation": {"source": "a calculated one from the Open Quantum Materials Database", "space_group": "P1", "cell": {"a": 6.141, "b": 6.197, "c": 7.263, "alpha": 115.03, "beta": 113.47, "gamma": 91.27}, "sites": [["Hg", "1a", 0, 0, 0], ["Ga", "1a", 0.5103, 0.5101, 0.9932], ["Ga", "1a", 0.7474, 0.2684, 0.5096], ["Te", "1a", 0.1361, 0.1206, 0.7139], ["Te", "1a", 0.3899, 0.865, 0.2786], ["Te", "1a", 0.8926, 0.4278, 0.2786], ["Se", "1a", 0.6035, 0.6059, 0.7317]]}}, "values": {"formation_energy_eV_per_atom": -0.402, "energy_above_hull_meV_per_atom": 11, "cohesive_energy_eV_per_atom": 2.83, "band_gap_eV": 1.11, "gap_is_direct": false, "least_direct_gap_eV": 1.14, "density_g_per_cm3": 6.28, "volume_Å3_per_atom": 30.29, "magnetic_order": "none", "formation_energy_with_spin_orbit_eV_per_atom": -0.403, "band_gap_with_spin_orbit_eV": 0.9, "least_direct_gap_with_spin_orbit_eV": 0.93, "dimensions_of_bonding": 3, "is_polar": true, "nearest_neighbours_Å": {"Ga–Se": 2.43, "Ga–Te": 2.62, "Hg–Se": 2.72}, "neighbours": {"Hg": "1 Se at 2.72 Å and 3 Te (2 at 2.81 and 1 at 2.82 Å) [HgSeTe₃ tetrahedron]", "Ga1 and Ga2": "1 Se at 2.43 to 2.44 Å and 3 Te at 2.62 to 2.64 Å [GaSeTe₃ tetrahedron, angles 101 to 122°]", "Te1, Te2 and Te3": "2 Ga at 2.62 to 2.64 Å and 1 Hg at 2.81 to 2.82 Å", "Se": "2 Ga at 2.43 and 2.44 Å (109° apart) and 1 Hg at 2.72 Å"}, "shortest_distances_of_other_pairs_Å": {"Ga–Ga": 3.97}, "lowest_mixture_of_other_formulas": [{"formula": "HgGa2Te4", "space_group": "I-4", "share_of_atoms": 0.667, "formation_energy_eV_per_atom": -0.349, "structure_is_from": "the Materials Project"}, {"formula": "Ga2Se3", "space_group": "Cc", "share_of_atoms": 0.238, "formation_energy_eV_per_atom": -0.694, "structure_is_from": "the Materials Project"}, {"formula": "HgTe", "space_group": "F-43m", "share_of_atoms": 0.095, "formation_energy_eV_per_atom": -0.161, "structure_is_from": "the Materials Project"}], "energy_above_that_mixture_meV_per_atom": 11}, "notes_on_the_results": {"notes": ["Through its 3 Te and 1 Se, Hg shares corners with 8 Ga. Through its 3 Te and 1 Se, each Ga shares corners with 4 Hg and 4 Ga (Ga–Se/Te–Ga 108 to 109°).", "The formation energy is relative to solid Hg, α-Ga, trigonal Te and trigonal Se.", "No moments survive from a start with parallel spins.", "The band gap is indirect, from Γ to the zone-boundary point k = (0.5, 0.5, −0.5). The least direct gap lies at Γ. Here k is in the reciprocal axes of the conventional cell."], "on_the_method": {"known_error": "On compounds with a large volume per atom in our tests, it missed measured formation enthalpies by 0.06 eV per atom and volumes by 1.7% on average. Its competing phases and elements may have used any of our builds. Put on one zero, their energies agreed within 0.13 meV per atom in nine of ten, but about one magnetic run in fifty ended in another state."}}, "run_times": {"relaxation_and_ground_state": ["The learned potential PET-MAD, first guess at the structure, which DFT may not use (7 atoms): 7 s on 4 vCPUs (AMD EPYC).", "r²SCAN+rVV10 single point, 2 runs (7 atoms): 11 s (36 k-points) and 38 s (48 k-points, spin-polarised) on 4 vCPUs (Intel Xeon).", "r²SCAN+rVV10 single point (7 atoms, 180 k-points): 14 s on 16 vCPUs (Intel Xeon).", "r²SCAN+rVV10 relaxation (7 atoms, 48 k-points, 6 steps): 20 s on 16 vCPUs (Intel Xeon).", "r²SCAN+rVV10 single point with band energies (7 atoms, 48 k-points, bands at 196 k-points): 25 s on 16 vCPUs (Intel Xeon).", "r²SCAN+rVV10 single point with band energies (7 atoms, 48 k-points, bands at 14 k-points): 18 s on 4 vCPUs (Intel Xeon).", "r²SCAN+rVV10+SOC single point with band energies, 2 runs (7 atoms, 36 k-points): 23 s (bands at 11 k-points) and 31 s (with a search for the band edges over many further k-points) on 16 vCPUs (Intel Xeon).", "Together these used 35 vCPU-minutes."]}}